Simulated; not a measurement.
{"formula": "Ba(ClO3)2·H2O", "space_group": "C2/c", "property": "point defect", "of": {"defect": "F on O's site", "site": ["O", "4e", 0, 0.8008, 0.25]}, "method": {"name": "DD-RSH-CAM supercell at one k-point, with the atoms held where r²SCAN left them after a search in PBEsol, and corrected for its size", "program": "VASP 6.6.1, with our DFT code for the band gap and the permittivities, and pydefect 0.10.1 for the correction", "known_error": "Seventeen donors' levels were 0.19 eV from measured ones on average, but the six deeper than 0.1 eV were 0.4 off and the worst 1.7."}, "notes": ["A charge more negative than −1 would be unusual for this defect, and isn't counted. Its last electrons may be trapped on the host's atoms beside it.", "Only the nearest neighbours are listed, so longer bonds may be left out.", "In our tests on nine oxides of Zn, Cd or main-group metals, DD-RSH-CAM's gap was always wider than the measured one, by 0.7 eV on average. So this gap may be too wide, and levels may lie nearer one edge or both than is given.", "The remaining notes are on the crystal's structure and ground state.", "The gap in r²SCAN is typically 20 to 30% too narrow, by our tests."], "caution": "Some of these results are doubtful; see the notes after them.", "structure": {"cell": {"a": 12.572, "b": 7.858, "c": 8.922, "beta": 131.6}, "sites": [["Ba", "4e", 0, 0.1441, 0.25], ["H", "8f", 0.0419, 0.2715, 0.8651], ["Cl", "8f", 0.1953, 0.4755, 0.6928], ["O", "4e", 0, 0.8008, 0.25], ["O", "8f", 0.1153, 0.3605, 0.1191], ["O", "8f", 0.1523, 0.0174, 0.6364], ["O", "8f", 0.191, 0.4106, 0.5306]], "relaxed_in": "r²SCAN", "starting_structure": "a measured one from the Crystallography Open Database"}, "values": {"host_band_gap_eV": 9.99, "stable_charges": [1, 0, -1], "further_charges_may_be_stable": true, "transition_levels": [{"charges": "+1/0", "above_valence_band_eV": 4.92, "below_conduction_band_eV": 5.07}, {"charges": "0/-1", "above_valence_band_eV": 5.37, "below_conduction_band_eV": 4.62}]}, "ground_state": {"method": "r²SCAN", "program": "our DFT code", "energy_above_hull_meV_per_atom": 97, "magnetic_order": "none"}, "notes_on_the_results": {"notes": ["Charges from +1 to −3 were calculated, in a supercell of 96 atoms whose images lie 11.9 Å apart. There, at one mean-value k-point, away from Γ, VASP relaxed 20 defect structures with PBEsol, and then, with r²SCAN, the best at each charge that the defect held. A relaxation stops, often at its first step in the second functional, once it is predicted to gain under 4 meV more in the first or 8 meV in the second, and that gain is counted. One that runs out of steps may have up to 50 meV left. The size correction (after Kumagai and Oba) uses a static permittivity of 6.2 to 7.9 by axis. Of three sites it is on the one that is lowest at a charge of +1, by 0.42 and 0.44 eV in PBEsol. Its other charges were started only there, and on another site its levels may differ. Of the four sites that O has, only three were calculated.", "VASP then ran DD-RSH-CAM on five of the defect's structures and on the perfect cell, with the atoms held. Those are the states that were stable in r²SCAN or might become so, and the hybrid hasn't tested any other charge. The valence-band top is the perfect cell's highest level, moved by r²SCAN's step from its k-point to the true top, and the gap of 10.0 eV is DD-RSH-CAM's by our DFT code. DD-RSH-CAM's share of exact exchange falls from 100% at short range to 39% at long range, which is the inverse of the crystal's electronic permittivity, and is half way between at 0.3 Å.", "The study in r²SCAN has these doubts. At a charge of −3, but for the move of the conduction-band bottom to HSE06's, electrons are bound hardly more deeply than in the perfect crystal, if at all, and may lie on the host. So that charge isn't counted. Whether a charge more negative than −1 is stable isn't known, since that turns on an energy that this method can't give. The hybrid ran only on its structures, so a level beside a charge of −3 isn't settled here either.", "As the Fermi level rises through the gap, the defect's charge seems to go from +1 to 0, then −1, then −3. (+1/0) lies 4.92 eV above the valence-band top and 5.07 eV below the conduction-band bottom. (0/−1) lies 5.37 eV above the valence-band top and 4.62 eV below the conduction-band bottom. (−1/−3) isn't settled, and came out 6.92 eV above the valence-band top and 3.07 eV below the conduction-band bottom. It takes more than one electron at once (negative U), and there the charge −2 lies 0.36 eV higher.", "Counting from the valence-band top, the study from r²SCAN's energies, in HSE06's gap of 7.1 eV, has (+1/0) at 2.80 eV; (0/−1) at 3.68 eV; (−1/−3) at 4.75 eV. That puts (+1/0) 4.30 eV, (0/−1) 3.42 eV and (−1/−3) 2.35 eV below HSE06's conduction-band bottom. Not all of that study's levels are settled.", "At a charge of +1, it has 1 H at 1.02 Å, where O had 2 H at 0.97 Å (of which 1 H is now 1.55 Å away), and lies 0.3 Å off the site, and one H atom has moved 0.7 Å away from the defect's site. At a charge of 0, with one unpaired electron and 84% of the atoms' spin on one O and one Cl, it has 1 H at 0.99 Å, where O had 2 H at 0.97 Å (of which 1 H is now 1.92 Å away), and lies 0.4 Å off the site, and one H atom has moved 0.7 Å away from the defect's site. At a charge of −1, it has 1 H at 0.98 Å, where O had 2 H at 0.97 Å (of which 1 H is now 1.90 Å away), and lies 0.6 Å off the site, and one O atom has moved 1.0 Å off its site. At a charge of −3, it has 2 H at 1.68 Å and 1 Ba at 2.41 Å, where O had 2 H at 0.97 Å, and lies 0.6 Å off the site, and 2 O atoms have moved 1.0 Å off their sites.", "At a charge of −3, DD-RSH-CAM leaves a force of 3.5 eV/Å, net of any in the perfect cell, on an atom, so that state might gain up to some tenths of an eV by relaxing."]}, "run_times": {"this_property": ["Our DFT code, r²SCAN DFPT permittivity and Born charges with their ground state (24 atoms, 3×3×3 k-mesh, further k-points of its own for the field's response): 13 s on 16 vCPUs (AMD EPYC).", "Our DFT code, RPA@r²SCAN dielectric matrix at one q-point with its ground state (24 atoms, 2 k-points, 1,375 empty bands, 150 eV screening cutoff): 58 s on 16 vCPUs (Intel Xeon).", "Our DFT code, DD-RSH-CAM single point (24 atoms, 16 k-points): 33 s on 16 vCPUs (AMD EPYC).", "Our DFT code, DD-RSH-CAM's screened stand-in single point with band energies (24 atoms, 16 k-points, bands at 4 k-points): 2.2 min on 16 vCPUs (Intel Xeon).", "Our DFT code, r²SCAN single point (24 atoms, 3×3×3 k-mesh): 10 s on 4 vCPUs (Intel Xeon).", "Our DFT code, HSE06 single point with band energies (24 atoms, 16 k-points, bands at 4 k-points): 65 s on 16 vCPUs (AMD EPYC).", "Our DFT code, r²SCAN single point with band energies (24 atoms, 60 k-points, bands at 4 k-points): 9 s on 16 vCPUs (Intel Xeon).", "Our DFT code, r²SCAN DFPT Γ-point phonons, permittivity and Born charges with their ground state (24 atoms, 3×3×3 k-mesh, further k-points of its own for the field's response): 28 s on 16 vCPUs (AMD EPYC).", "pydefect, finite-size charge corrections, 26 runs: 2 to 4 s each on 4 vCPUs, summing to 60 s.", "Its runs, timed or not, include those on the perfect crystal, and the semilocal search for the defect's structures."]}}